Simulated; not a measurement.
{"formula": "InTe", "space_group": "Pm-3m", "property": "surface energy and work function", "of": {"face": "(2 1 0)", "termination": "half a plane of Te, with In at 0.86 Å beneath it as cut"}, "method": {"name": "r²SCAN+rVV10 on a slab", "program": "dft", "known_error": "In our r²SCAN tests, work functions were 0.2 eV too low on average and up to 0.7 (37 faces of 16 crystals), and five elements' mean surface energies within 21% of measurement; compounds' are untested."}, "notes": ["The surface stress is rough: in our test on one face of a metal, it went from 0.8 to 1.9 N/m with the mesh and the thickness.", "The cut leaves half of one plane on each side, and a face that ends in a whole plane can have very different values.", "The cut breaks 24.4 In–Te (3.32 Å) bonds per nm², for the two new faces together.", "The slab is bare and stoichiometric. A learned potential (PET-OMat) chose its cut and starting positions, from which r²SCAN+rVV10 relaxed it, with its middle held. A reconstruction may have been missed, and no other thickness was tried.", "The values leave out spin–orbit coupling."], "caution": "Some of these results are doubtful; see the notes after them.", "values": {"surface_energy_J_per_m2": null, "work_function_eV": 5.01, "tensile_surface_stress_averaged_over_directions_N_per_m": 1.0, "outer_atoms_move_out_from_slab_middle_A": {"Te": 0.07}}, "structure": {"cell": {"a": 3.829}, "sites": [["In", "1a", 0, 0, 0], ["Te", "1b", 0.5, 0.5, 0.5]], "relaxed_in": "r²SCAN+rVV10", "starting_structure": "a calculated one from the Materials Project", "slab": {"atoms": 36, "thickness_A": 15.4, "surface_cell": {"a": 7.66, "b": 8.56, "gamma": 90.0}}}, "ground_state": {"method": "r²SCAN+rVV10", "program": "dft", "energy_above_hull_meV_per_atom": 322, "magnetic_order": "none"}, "notes_on_the_results": {"notes": ["Relaxed in a learned potential, the crystal would itself distort in this face's cell. That may have lowered the surface energy by up to 0.25 J/m², so it isn't given as a value. The slab's free planes may have distorted too, so its other values are less sure.", "Relaxing moves Te atoms by up to 2.3 Å, so the values are of a face that has rearranged, and may no longer end as it was cut.", "The atoms of so soft a crystal can stay where the learned potential left them, with forces under the limit, so the outer atoms' moves are unsure.", "The remaining notes are on the crystal's structure and ground state.", "The crystal lies 322 meV per atom above another structure of this formula, one built by analogy with a form of InSe, in space group R3m."]}, "run_times": {"this_property": ["The learned potential PET-OMat, first guess at the structure, which DFT may not use (2 atoms): 9 s on 4 vCPUs (AMD EPYC).", "The learned potential PET-OMat, screening and relaxations of candidate slabs, 3 runs (at most 112 atoms): from 31 s (1 face) to 1.9 min (8 faces) on 16 vCPUs (AMD EPYC), summing to 3.2 min.", "r²SCAN+rVV10 relaxation in a fixed cell (36 atoms, 25 k-points, cell with vacuum, 8 steps): 6 s on one H100 GPU.", "r²SCAN+rVV10 relaxation in a fixed cell, 3 runs (cell with vacuum): from 24 s (16 atoms, 50 k-points, 4 steps) to 1.8 min (36 atoms, 25 k-points, 9 steps) on 16 vCPUs (AMD EPYC), summing to 3.0 min.", "r²SCAN+rVV10 single point (36 atoms, 56 k-points, cell with vacuum): 4 s on one H100 GPU.", "r²SCAN+rVV10 single point, 3 runs (4 atoms): from 12 s (2,040 k-points) to 79 s (1,800 k-points) on 4 vCPUs, summing to 2.6 min.", "r²SCAN+rVV10 single point, 3 runs (cell with vacuum): from 22 s (16 atoms, 120 k-points) to 71 s (36 atoms, 56 k-points) on 16 vCPUs (AMD EPYC), summing to 2.5 min.", "Together these used 2.5 vCPU-hours and 11 s of an H100.", "These runs were for 4 cuts of its faces together."]}}